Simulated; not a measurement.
{"formula": "GaIrCl6", "space_group": "C2", "property": "Mössbauer parameters", "of": {"nucleus": "193Ir"}, "method": {"name": "r²SCAN+rVV10", "program": "dft", "known_error": "These runs use's own PAW data, which differ from the ground state's."}, "notes": ["Spin–orbit coupling is left out, which can move the gradients at and beside Ir. In our tests it moved some heavy elements' by next to nothing, and Bi's in Bi₂Se₃ by over half.", "The remaining notes are on the crystal's structure and ground state.", "In our tests on compounds of Rh, Ir, Pd, Pt or Au with oxygen or a halogen, the gap in r²SCAN+rVV10 was typically 30 to 50% narrower than HSE06's, which may itself be too wide."], "values": {"sites": {"Ir": {"isomer_shift_mm_per_s": -1.83, "quadrupole_splitting_mm_per_s": 0.14, "Vzz_1e21_V_per_m2": 0.85, "asymmetry": 0.52, "Vzz_axis": "at 52° to its shortest bond (to Cl)"}}}, "structure": {"cell": {"a": 6.027, "b": 10.428, "c": 6.04, "beta": 108.7}, "sites": [["Ga", "2a", 0, 0, 0], ["Ir", "2a", 0, 0.3333, 0], ["Cl", "4c", 0.2211, 0.1689, 0.2328], ["Cl", "4c", 0.2464, 0.4897, 0.2308], ["Cl", "4c", 0.2467, 0.3416, 0.7695]], "relaxed_in": "r²SCAN+rVV10", "starting_structure": "a guess, made by putting other elements into another crystal's structure, and relaxing or resizing it with learned potentials"}, "ground_state": {"method": "r²SCAN+rVV10", "program": "dft", "energy_above_hull_meV_per_atom": 0, "magnetic_order": "none"}, "notes_on_the_results": {"notes": ["The parameters are for atoms at rest. Velocities are for the γ ray of 73 keV. The splitting has the sign of eQVzz, for the ground level's tabulated quadrupole moment Q of +751 mb (Stone, IAEA, INDC(NDS)-0833, 2021).", "By Löwdin's projections in the DFT code, Ir's d orbitals hold 7.66 electrons, and dxy + dx²−y² − (dxz + dyz)/2 − dz² is −0.01, with z along the axis of Vzz. These counts move charge from anions to cations, so they compare only between sites with like neighbours, and to about 0.03 electron. A positive imbalance makes Vzz more positive, but uneven p orbitals, which aren't counted, often outweigh it.", "The isomer shift is against Ir metal, from the density at the nucleus by a straight line that is fitted to the measured shifts of 7 sites. So few sites make the known error itself unsure, and five of them are complex ions, which we calculated in salts of our own choice."]}, "run_times": {"this_property": ["r²SCAN+rVV10 single point with electric field gradients (8 atoms, 6×6×6 k-mesh): 51 s on 4 vCPUs (Intel Xeon).", "r²SCAN+rVV10 single point (8 atoms, 6×6×6 k-mesh): 53 s on 4 vCPUs (Intel Xeon).", "Together these used 6.9 vCPU-minutes."]}}